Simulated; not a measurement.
{"material": "amorphous Si₅₈H₂₂C₁₅N₅ at 1.983 g/cm³", "family": "covalent amorphous films", "design": {"base": "Si", "second": "H", "second_percent": 22, "third": "C", "third_percent": 15, "fourth": "N", "fourth_percent": 5, "packing": 85}, "nominal_atomic_percent": {"C": 15.0, "H": 22.0, "N": 5.0, "Si": 58.0}, "method": "One cell of this glass, which learned potentials quenched from the melt and DFT then relaxed. One cell's values scatter about the glass's. Springs hindered gas molecules from forming while it was hot, and where there is Si they also hinder any O from bonding to C or H. The density is an input. So fast a quench leaves far more dangling bonds than a real film has, and the composition may really crystallise or unmix. VASP then calculated the cells in r²SCAN+rVV10 at one k-point, without spin. A cell counts as relaxed if no force is over 0.15 eV/Å. A learned potential proposes how the ions follow a strain or a field, and directions in which it slides are pinned. That can leave one cell's modulus a fifth too high. The moduli are Voigt's averages, an upper bound. Neighbours are counted within 0.4 Å of the sum of their covalent radii but not across four-membered rings, and their means are over the atoms other than hydrogen. The mean bond length averages each kind of bond's median, and leaves out bonds to hydrogen. The formation energy is from the elements' crystals and molecules, whose runs had their own cutoff and k-meshes, with no correction. The electrons' responses are plain r²SCAN's. The spectrum is of independent electrons on a finer mesh, with the empty bands raised by HSE06's shift. The index is at 633 nm, from ε∞ in a finite field, with that spectrum's dispersion. A defect's absorption can pull a cell's index below √ε∞.", "check_against_measurements": {"summary": "Against measurements on deposited films, at their measured densities, this method's mean error, and its root-mean-square error in a change, were: Young's modulus 15% high and 31% (9 cases, and 4 with no value); index 31% high and 76% (10 cases, and 7 with no value); dielectric constant κ 4% low and 23% (13 cases, and 1 with no value). Over amorphous materials of all sorts, they were 1% high and 2% for 50 bond lengths, and 1% high and 13% for 53 coordination numbers. The index did no better than predicting no change. No formation energy or thermal conductivity was compared.", "properties": {"Young's modulus": {"bar": "missed, with an error in a change of 31%, against a bar of 22% and 143% for predicting no change", "least_change_taken_as_resolved": "37%"}, "dielectric constant κ": {"bar": "missed, with an error in a change of 23%, against a bar of 15% and 40% for predicting no change", "least_change_taken_as_resolved": "27%"}, "mean bond length": {"bar": "missed, with an error in a change of 2.7% among films, against a bar of 2% and 22% for predicting no change", "least_change_taken_as_resolved": "4%"}, "mean coordination number": {"bar": "missed, with an error in a change of 13% (15% among films), against a bar of 10% and 69% for predicting no change", "least_change_taken_as_resolved": "17%"}}, "failed": {"refractive index": "an error in a change of 76%, against a bar of 3.5% and 18% for predicting no change"}}, "caution": "Some of these results are doubtful; see the notes after them.", "atoms_in_the_cell": {"C": 18, "H": 26, "N": 6, "Si": 69}, "density_g_per_cm3": 1.983, "youngs_modulus_gpa": 84.989, "mean_coordination": 3.785, "mean_bond_length_angstrom": 2.105, "formation_energy_ev_per_atom": 0.121, "pressure_gpa": -2.927, "bulk_modulus_gpa": 46.064, "shear_modulus_gpa": 35.635, "failures": [], "structure_from_the_learned_potential": {"cubic_cell_side_angstrom": 12.377, "positions_angstrom": {"C": [[9.989, 10.552, 7.523], [1.636, 11.156, 10.126], [10.792, 7.646, 11.149], [7.549, 3.134, 10.284], [6.313, 10.809, 9.341], [2.431, 10.496, 0.812], [9.134, 10.08, 10.56], [4.314, 12.114, 11.151], [5.382, 1.481, 9.262], [11.609, 12.262, 9.415], [10.023, 2.009, 11.611], [3.893, 9.199, 10.73], [7.282, 0.077, 11.808], [8.545, 0.397, 9.23], [6.211, 7.63, 9.755], [10.03, 0.814, 6.788], [3.644, 11.762, 7.95], [8.516, 6.381, 0.548]], "H": [[0.072, 2.901, 7.654], [6.341, 8.581, 5.201], [11.921, 1.484, 2.976], [7.515, 1.584, 3.338], [9.371, 8.153, 2.599], [0.679, 0.524, 4.866], [7.545, 3.706, 5.196], [9.387, 4.962, 2.861], [0.037, 9.756, 2.057], [2.167, 4.094, 7.532], [0.21, 12.031, 1.308], [9.536, 9.456, 4.923], [1.276, 10.41, 7.4], [12.359, 5.47, 2.579], [11.651, 2.091, 5.109], [9.446, 1.961, 4.346], [9.957, 3.609, 6.585], [11.157, 6.0, 7.115], [9.548, 11.559, 0.894], [6.435, 4.604, 0.991], [2.259, 7.436, 9.259], [10.791, 12.321, 4.262], [3.3, 3.25, 9.431], [0.013, 11.771, 6.733], [11.501, 8.699, 6.105], [7.964, 12.35, 5.017]], "N": [[6.208, 9.853, 12.102], [5.148, 11.773, 1.488], [7.798, 2.439, 7.486], [10.31, 2.736, 9.048], [11.785, 10.234, 11.958], [10.036, 4.879, 10.953]], "Si": [[4.899, 12.055, 9.349], [5.152, 7.756, 8.113], [9.354, 4.832, 1.378], [8.609, 7.779, 7.458], [1.021, 2.533, 10.698], [11.196, 4.735, 12.339], [7.238, 1.803, 9.02], [2.851, 4.955, 1.135], [3.0, 10.782, 11.364], [6.61, 11.337, 2.402], [12.115, 6.794, 12.087], [3.224, 8.561, 9.084], [6.894, 0.476, 4.112], [7.8, 6.677, 9.373], [11.743, 2.499, 12.292], [10.099, 9.169, 6.271], [8.738, 11.975, 7.486], [4.69, 1.647, 11.13], [1.865, 6.957, 0.443], [0.412, 2.223, 2.03], [8.29, 12.372, 1.025], [2.929, 2.949, 12.142], [9.31, 6.459, 11.16], [1.065, 4.429, 2.604], [3.313, 2.397, 4.131], [3.336, 11.076, 4.403], [10.176, 0.984, 9.978], [5.784, 9.331, 10.467], [6.645, 10.88, 7.428], [9.378, 3.385, 10.494], [2.105, 0.654, 5.237], [1.922, 5.376, 6.794], [6.939, 2.019, 11.794], [8.829, 8.186, 1.205], [2.814, 8.782, 1.61], [6.665, 8.73, 6.651], [5.216, 1.477, 5.331], [2.471, 4.721, 4.458], [9.536, 2.465, 7.423], [2.784, 8.807, 3.93], [6.689, 9.202, 1.316], [3.953, 6.717, 4.229], [0.474, 10.621, 0.932], [11.556, 8.134, 9.473], [7.893, 11.431, 10.346], [12.248, 10.548, 10.296], [11.217, 11.939, 7.596], [2.518, 0.878, 7.613], [5.711, 11.555, 12.241], [4.171, 6.185, 6.665], [3.769, 7.67, 11.774], [10.495, 1.175, 5.033], [8.811, 2.335, 0.776], [4.077, 2.553, 8.356], [6.573, 4.637, 9.576], [9.603, 9.391, 8.937], [6.625, 6.044, 0.624], [12.033, 3.589, 8.917], [5.319, 4.355, 7.539], [10.194, 9.311, 11.848], [6.722, 3.076, 6.268], [5.107, 7.416, 1.953], [3.456, 11.748, 1.975], [2.323, 10.541, 8.441], [1.042, 0.495, 9.548], [5.518, 6.303, 10.943], [4.699, 11.739, 6.368], [12.258, 5.98, 8.126], [2.689, 1.634, 1.854]]}}, "structure_relaxed_by_dft": {"cubic_cell_side_angstrom": 12.377, "positions_angstrom": {"C": [[9.988, 10.515, 7.527], [1.643, 11.139, 10.151], [10.773, 7.658, 11.17], [7.548, 3.128, 10.251], [6.324, 10.796, 9.368], [2.361, 10.569, 0.882], [9.154, 10.068, 10.555], [4.314, 12.118, 11.179], [5.387, 1.471, 9.263], [11.615, 12.235, 9.406], [10.028, 2.001, 11.589], [3.903, 9.167, 10.86], [7.307, 0.098, 11.826], [8.551, 0.391, 9.218], [6.2, 7.622, 9.793], [10.04, 0.772, 6.762], [3.643, 11.723, 7.975], [8.576, 6.403, 0.537]], "H": [[0.103, 2.877, 7.607], [6.306, 8.559, 5.234], [11.905, 1.374, 2.895], [7.453, 1.626, 3.312], [9.464, 8.156, 2.588], [0.674, 0.494, 4.879], [7.508, 3.696, 5.167], [9.548, 5.024, 2.815], [12.23, 10.53, 2.157], [2.191, 4.069, 7.557], [0.348, 0.03, 0.679], [9.473, 9.443, 4.921], [1.273, 10.322, 7.467], [12.267, 5.426, 2.614], [11.658, 2.034, 5.054], [9.437, 1.888, 4.295], [9.989, 3.567, 6.53], [11.155, 5.983, 7.094], [9.568, 11.545, 0.952], [6.57, 4.548, 1.005], [2.3, 7.358, 9.402], [10.79, 12.255, 4.228], [3.273, 3.235, 9.422], [0.044, 11.716, 6.74], [11.456, 8.663, 6.085], [7.959, 12.376, 5.015]], "N": [[6.24, 9.869, 12.141], [5.164, 11.792, 1.511], [7.811, 2.422, 7.455], [10.336, 2.708, 9.015], [11.779, 10.251, 11.97], [10.034, 4.872, 10.896]], "Si": [[4.902, 12.038, 9.377], [5.118, 7.759, 8.156], [9.479, 4.883, 1.335], [8.567, 7.755, 7.478], [1.037, 2.507, 10.662], [11.273, 4.727, 12.213], [7.248, 1.786, 8.997], [2.839, 4.914, 1.221], [3.003, 10.771, 11.428], [6.621, 11.315, 2.424], [12.225, 6.779, 11.843], [3.223, 8.517, 9.223], [6.888, 0.49, 4.098], [7.773, 6.661, 9.385], [11.763, 2.488, 12.256], [10.057, 9.142, 6.26], [8.74, 11.955, 7.489], [4.687, 1.658, 11.148], [1.873, 6.963, 0.509], [0.381, 2.218, 2.024], [8.312, 12.369, 1.055], [2.907, 2.967, 12.146], [9.305, 6.454, 11.136], [0.983, 4.406, 2.647], [3.281, 2.392, 4.135], [3.355, 11.047, 4.433], [10.184, 0.97, 9.959], [5.79, 9.333, 10.511], [6.645, 10.879, 7.444], [9.384, 3.371, 10.454], [2.1, 0.616, 5.243], [1.948, 5.348, 6.81], [6.942, 2.045, 11.786], [8.872, 8.215, 1.216], [2.503, 8.872, 1.758], [6.625, 8.729, 6.682], [5.2, 1.465, 5.329], [2.423, 4.713, 4.464], [9.553, 2.436, 7.382], [2.46, 8.802, 4.061], [6.702, 9.188, 1.358], [3.877, 6.774, 4.171], [0.432, 10.928, 0.847], [11.586, 8.143, 9.465], [7.908, 11.434, 10.356], [12.234, 10.554, 10.298], [11.228, 11.894, 7.582], [2.508, 0.853, 7.615], [5.729, 11.577, 12.264], [4.171, 6.222, 6.65], [3.863, 7.639, 11.98], [10.497, 1.119, 4.993], [8.827, 2.344, 0.755], [4.066, 2.528, 8.356], [6.551, 4.623, 9.56], [9.565, 9.338, 8.93], [6.704, 5.994, 0.63], [12.063, 3.555, 8.881], [5.288, 4.339, 7.516], [10.201, 9.331, 11.87], [6.711, 3.063, 6.256], [5.173, 7.355, 1.907], [3.479, 11.774, 2.032], [2.34, 10.482, 8.487], [1.049, 0.477, 9.532], [5.54, 6.244, 10.976], [4.706, 11.74, 6.382], [12.264, 5.95, 8.101], [2.67, 1.642, 1.865]]}}, "notes_on_the_results": {"known_limit": "A later test found that the cells of amorphous Si₅₈H₂₂C₁₅N₅ at 1.983 g/cm³ (a packing of 85) have partly unmixed. On average, Si is 81% of the atoms in a cell's richer half and 41% in the other, where a random mix would give about 66% and 51%. The means over the cells may therefore depend on their size, and needn't be a uniform film's. "}, "run_times": ["melt and quenches on learned NEPs in LAMMPS, and an anneal on PET-MAD-S 1.6, 6 runs (117 to 119 atoms): 3,050 to 3,279 s each on 4 vCPUs (Intel Xeon).", "r²SCAN+rVV10 relaxation in VASP, 6 runs (117 to 119 atoms): 724 to 2,940 s each on 16 vCPUs (AMD EPYC).", "r²SCAN response to a field in VASP, 2 runs (119 atoms): 3,110 to 3,461 s each on 16 vCPUs (AMD EPYC).", "r²SCAN+rVV10 force constants in VASP (119 atoms): 1,026 s on 16 vCPUs (AMD EPYC).", "r²SCAN+rVV10 elastic constants in VASP, 6 runs (117 to 119 atoms): 1,051 to 4,948 s each on 16 vCPUs (AMD EPYC).", "HSE06 levels in VASP, 4 runs (117 to 119 atoms): 102 to 364 s each on 16 vCPUs (AMD EPYC, Intel Xeon).", "r²SCAN optical spectrum in VASP, 4 runs (117 to 119 atoms): 715 to 1,388 s each on 16 vCPUs (AMD EPYC).", "r²SCAN+rVV10 force constants in VASP, with no result: 588 s on 16 vCPUs (AMD EPYC).", "r²SCAN response to a field in VASP, with no result, 2 runs: 80 to 121 s each on 16 vCPUs (AMD EPYC, Intel Xeon)."]}